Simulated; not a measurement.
{"formula": "TlFeW2O8", "space_group": "P-3m1", "property": "band gap", "method": {"name": "HSE06, without phonons or spin–orbit coupling, but for the values that name the coupling", "program": "dft", "known_error": "In our tests on 44 magnetic insulators of 3d metals, HSE06 missed the measured gap, mostly an edge of absorption, by 0.7 eV on average, and was usually too wide."}, "notes": ["Whether the gap is direct is judged in the zone of the magnetic cell, which is twice as large as the crystal's primitive cell and folds its bands.", "Excitations within a partly filled d shell can absorb light far below this gap.", "That is with the moments along c, and is only an estimate, since a magnet's band edges may be other states in the two methods.", "The remaining notes are on the crystal's structure and ground state.", "r²SCAN+U can choose the wrong magnetic order, or give one to a crystal that really has none."], "structure": {"cell": {"a": 5.728, "c": 7.349}, "sites": [["Tl", "1a", 0, 0, 0], ["Fe", "1b", 0, 0, 0.5], ["W", "2d", "1/3", "2/3", 0.2626], ["O", "2d", "1/3", "2/3", 0.0257], ["O", "6i", 0.1621, 0.8379, 0.3392]], "relaxed_in": "r²SCAN+U (U = 2.5 eV on Fe and 3 eV on W)", "starting_structure": "a calculated one from the Open Quantum Materials Database"}, "values": {"band_gap_eV": 3.72, "gap_type": "indirect", "least_direct_gap_eV": 3.76, "band_gap_with_spin_orbit_eV": 3.69, "sizes_of_the_largest_moments_within_atomic_spheres_μB": {"Fe": 4.1}}, "ground_state": {"method": "r²SCAN+U", "program": "dft", "energy_above_hull_meV_per_atom": 45, "band_gap_eV": 2.95, "band_gap_with_spin_orbit_eV": 2.92, "magnetic_order": "antiferromagnetic"}, "notes_on_the_results": {"notes": ["The gap with spin–orbit coupling is HSE06's, less the 0.03 eV that the coupling takes from the gap in r²SCAN+U on this structure."]}, "run_times": {"this_property": ["HSE06 single point with band energies (24 atoms, 30 k-points, bands at 8 k-points, spin-polarised): 87 s on 16 vCPUs (AMD EPYC)."]}}